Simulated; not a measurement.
{"formula": "La6Cu6O17", "space_group": "P312", "property": "Bader charges", "method": {"name": "r²SCAN, with Bader's analysis of the density", "program": "our DFT code", "known_error": "In our tests on over 100 crystals, our DFT code's and VASP's mean charges of an element differed by 0.01 e in the median, and by about 0.3 e at most, in perchlorates, where our DFT code's match a calculation with all the electrons."}, "notes": ["Sites are numbered by element in the order of the structure's list, and are given only where an element's atoms differ by 0.05 e or more.", "A Bader charge is not an oxidation state: in a salt it's usually smaller, and in an alloy it also counts how the atoms share the space.", "Our own script averages the atoms' charges, and gives any maximum of the density on a bond between two like atoms of a non-metal or metalloid to those atoms.", "Electrons between the atoms, as in an electride, count as an atom's unless the density has a maximum there."], "caution": "The crystal's structure or ground state is in some doubt; see the notes after the results.", "structure": {"cell": {"a": 6.682, "c": 10.476}, "sites": [["La", "2g", 0, 0, 0.2058], ["La", "2h", "1/3", "2/3", 0.2547], ["La", "2i", "2/3", "1/3", 0.2768], ["Cu", "3j", 0.503, 0.497, 0], ["Cu", "3k", 0.1613, 0.8387, 0.5], ["O", "1a", 0, 0, 0], ["O", "1b", 0, 0, 0.5], ["O", "1c", "1/3", "2/3", 0], ["O", "1d", "1/3", "2/3", 0.5], ["O", "1e", "2/3", "1/3", 0], ["O", "6l", 0.0042, 0.3213, 0.3557], ["O", "6l", 0.3767, 0.0108, 0.8442]], "relaxed_in": "r²SCAN", "starting_structure": "a calculated one from the Alexandria database"}, "values": {"mean_charges_e": {"La": 2.14, "Cu": 1.19, "O": -1.18}, "charges_of_unlike_sites_e": {"O1": -1.23, "O2": -0.92, "O3": -1.05, "O4": -1.06, "O5": -0.96, "O6": -1.24, "O7": -1.22}, "mean_basin_volumes_Å3": {"La": 18.4, "Cu": 11.4, "O": 13.3}}, "ground_state": {"method": "r²SCAN", "program": "our DFT code", "energy_above_hull_meV_per_atom": 81, "magnetic_order": "none"}, "notes_on_the_results": {"notes": ["The remaining notes are on the crystal's structure and ground state.", "Another structure of this formula, one from the Materials Project in space group C2/m, lies 12 meV per atom below the crystal.", "By the formula's charges, there are holes on its Cu or its anions, which r²SCAN may spread too far. So the real crystal may have moments or a gap, as most other salts with such holes do in our calculations."]}, "run_times": {"this_property": ["Our DFT code, r²SCAN single point with Bader charges (29 atoms, 320 k-points): 37 s on 16 vCPUs (AMD EPYC)."]}}